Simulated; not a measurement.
{"formula": "CaMnO3", "space_group": "R-3", "property": "electric field gradients and quadrupole couplings", "method": {"name": "r²SCAN+U (U = 1.7 eV on Mn)", "program": "dft", "known_error": "In our tests on 74 crystals, none a known magnet or with a U, 83 quadrupole couplings lay typically 10% from the measured ones, but small ones can be far off, and in four salts with nearly degenerate d orbitals Fe's Mössbauer splittings were mostly 1.6 to 3 times too large."}, "notes": ["The gradients are for atoms at rest. Vzz is the tensor's principal value of largest size. A coupling is the size of eQVzz/h, for the isotope's tabulated quadrupole moment Q (Stone, IAEA, INDC(NDS)-0833, 2021).", "The gradients are those of the magnetic state, whose order, uneven filling of the orbitals or slight distortion can give a site a gradient or an asymmetry that the structure's symmetry forbids. Where it makes a site's atoms differ, the largest is given. An NQR line leaves out the hyperfine field of that order, which would split it.", "The remaining notes are on the crystal's structure and ground state.", "In our tests on oxides, the gap in r²SCAN with a U missed measured ones by 0.5 eV on average, and was about as often too wide as too narrow.", "r²SCAN+U can choose the wrong magnetic order, or give one to a crystal that really has none."], "caution": "The crystal's structure or ground state is in some doubt; see the notes after the results.", "structure": {"cell": {"a": 5.159, "c": 15.006}, "sites": [["Ca", "6c", 0, 0, 0.1341], ["Mn", "6c", 0, 0, 0.3381], ["O", "18f", 0.0115, 0.3972, 0.9286]], "relaxed_in": "r²SCAN+U (U = 1.7 eV on Mn)", "starting_structure": "a calculated one from the Open Quantum Materials Database"}, "values": {"sites": {"Ca": {"Vzz_1e21_V_per_m2": 0.27, "asymmetry": 0.0, "isotope": "43Ca", "quadrupole_coupling_size_MHz": 0.267, "highest_NQR_line_MHz": 0.057}, "Mn": {"Vzz_1e21_V_per_m2": 1.49, "asymmetry": 0.0, "Vzz_axis": "along c", "isotope": "55Mn", "quadrupole_coupling_size_MHz": 11.9, "highest_NQR_line_MHz": 3.57}, "O": {"Vzz_1e21_V_per_m2": -6.42, "asymmetry": 0.69, "isotope": "17O", "quadrupole_coupling_size_MHz": 3.97, "highest_NQR_line_MHz": 1.11}}}, "ground_state": {"method": "r²SCAN+U", "program": "dft", "energy_above_hull_meV_per_atom": 52, "magnetic_order": "antiferromagnetic"}, "notes_on_the_results": {"notes": ["By Löwdin's projections, Mn's d orbitals hold 4.97 electrons, and dxy + dx²−y² − (dxz + dyz)/2 − dz² is +0.04, with z along the axis of Vzz. These counts move charge from anions to cations, so they compare only between sites with like neighbours, and to about 0.03 electron. A positive imbalance makes Vzz more positive, but uneven p orbitals, which aren't counted, often outweigh it.", "The remaining notes are on the crystal's structure and ground state.", "Another structure of this formula, one from the Materials Project in space group Pnma, lies 40 meV per atom below the crystal."]}, "run_times": {"this_property": ["r²SCAN+U single point with electric field gradients (10 atoms, 7×7×7 k-mesh, spin-polarised): 62 s on 4 vCPUs (Intel Xeon).", "r²SCAN+U single point (10 atoms, 7×7×7 k-mesh, spin-polarised): 84 s on 4 vCPUs (Intel Xeon).", "Together these used 9.7 vCPU-minutes."]}}